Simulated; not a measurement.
{"formula": "LaMg7Ag5", "space_group": "Imm2", "property": "relaxed structure and formation energy", "method": {"name": "r²SCAN", "program": "dft", "known_error": "On alloys and other crystals with few anions or none in our tests, it missed measured formation enthalpies by 0.05 eV per atom and volumes by 1.5% on average. Its competing phases and elements may have used any of our builds. Put on one zero, their energies agreed within 0.13 meV per atom in nine of ten, but about one magnetic run in fifty ended in another state."}, "notes": ["A learned potential took the relaxation's first steps, and DFT finished it. No distortion of lower symmetry was looked for, except any that an order of spins or orbitals brings, so the crystal may be unstable against one.", "The hull is built from a list of measured and predicted phases of these elements, in the same method. Most of those were relaxed by a learned potential and then loosely by DFT, which in a few left the potential's cell as it was.", "In our tests the cohesive energies of 22 transition metals missed by 0.4 eV per atom on average, and a compound carries its elements' errors in proportion.", "The states at the Fermi level are averaged over about 0.1 eV.", "A label such as Mg1 counts that element's sites, in the structure's order.", "The formation energy is relative to double hcp La, hcp Mg and fcc Ag.", "Our list of phases has no other structure of this formula, so none was compared."], "values": {"formation_energy_eV_per_atom": -0.184, "energy_above_hull_meV_per_atom": 28, "cohesive_energy_eV_per_atom": 2.51, "band_gap_eV": 0.0, "states_at_fermi_level_per_eV_per_atom": 0.54, "unenhanced_sommerfeld_coefficient_mJ_per_K2_per_mol_of_atoms": 1.26, "density_g_per_cm3": 5.22, "volume_Å3_per_atom": 20.78, "magnetic_order": "none", "dimensions_of_bonding": 3, "is_polar": true, "nearest_neighbours_Å": {"Ag–Ag": 2.78, "Mg–Ag": 2.81, "Mg–Mg": 3.0, "La–Mg": 3.3}, "neighbours": {"La": "10 Mg at 3.30 to 3.58 Å and 10 Ag (2 at 3.47, 4 at 3.72 and 4 at 3.77 Å)", "Mg1": "7 Mg (1 at 3.00, 2 at 3.27 and 4 at 3.47 Å), 6 Ag (4 at 3.03 and 2 at 3.07 Å) and 1 La at 3.30 Å", "Mg2": "4 Ag at 2.96 Å, 9 Mg at 3.00 to 3.56 Å and 1 La at 3.44 Å", "Mg3": "4 Ag at 2.82 Å, 6 Mg (2 at 3.03, 2 at 3.04 and 2 at 3.19 Å) and 2 La at 3.58 Å [distorted icosahedron]", "Mg4": "5 Ag (2 at 2.81, 2 at 2.87 and 1 at 2.93 Å), 5 Mg at 3.03 to 3.27 Å and 2 La at 3.48 Å [distorted icosahedron]", "Mg5": "5 Ag (2 at 2.91, 2 at 3.04 and 1 at 3.05 Å), 8 Mg at 3.02 to 3.56 Å and 1 La at 3.45 Å", "Ag1": "4 Ag at 2.90 Å, 6 Mg (2 at 2.93, 2 at 3.05 and 2 at 3.07 Å) and 2 La at 3.47 Å [distorted icosahedron]", "Ag2": "3 Ag (1 at 2.78, 1 at 2.81 and 1 at 2.90 Å), 7 Mg at 2.81 to 3.04 Å and 2 La at 3.72 and 3.77 Å [icosahedron]"}, "lowest_mixture_of_other_formulas": [{"formula": "LaMg4Ag2", "space_group": "P4_2/mnm", "share_of_atoms": 0.538, "formation_energy_eV_per_atom": -0.213, "structure_is_from": "Alexandria"}, {"formula": "MgAg", "space_group": "Pm-3m", "share_of_atoms": 0.462, "formation_energy_eV_per_atom": -0.211, "structure_is_from": "the Materials Project"}], "energy_above_that_mixture_meV_per_atom": 28}, "structure": {"cell": {"a": 5.593, "b": 9.911, "c": 9.746}, "sites": [["La", "2a", 0, 0, 0], ["Mg", "2a", 0, 0, 0.3391], ["Mg", "2a", 0, 0, 0.6473], ["Mg", "2b", 0, 0.5, 0.2706], ["Mg", "4d", 0, 0.2908, 0.4974], ["Mg", "4d", 0, 0.3478, 0.982], ["Ag", "2b", 0, 0.5, 0.7101], ["Ag", "8e", 0.2486, 0.2542, 0.2425]], "relaxed_in": "r²SCAN", "before_relaxation": {"source": "a calculated one from the Alexandria database", "space_group": "Imm2", "cell": {"a": 5.664, "b": 9.963, "c": 9.764}, "sites": [["La", "2a", 0, 0, 0], ["Mg", "2a", 0, 0, 0.3387], ["Mg", "2a", 0, 0, 0.6491], ["Mg", "2b", 0, 0.5, 0.2731], ["Mg", "4d", 0, 0.2932, 0.4996], ["Mg", "4d", 0, 0.3465, 0.984], ["Ag", "2b", 0, 0.5, 0.7117], ["Ag", "8e", 0.2484, 0.2554, 0.2445]]}}, "notes_on_the_results": {"notes": ["The relaxed crystal is itself among the listed phases, one from Alexandria.", "No lower state came from starting with parallel spins."]}, "run_times": {"relaxation_and_ground_state": ["The learned potential PET-MAD, first guess at the structure, which DFT may not use (13 atoms): 14 s on 4 vCPUs (AMD EPYC).", "r²SCAN single point, 2 runs (13 atoms): 22 s (144 k-points, light settings) and 26 s (32 k-points, spin-polarised) on 4 vCPUs (AMD EPYC).", "r²SCAN single point, 3 runs (13 atoms): from 14 s to 15 s (both of those: 144 k-points, spin-polarised, light settings) on 16 vCPUs (AMD EPYC), summing to 44 s.", "r²SCAN relaxation, 2 runs (13 atoms): 19 s (160 k-points, 5 steps) and 23 s (320 k-points, 4 steps) on 16 vCPUs (AMD EPYC).", "r²SCAN single point with band energies (13 atoms, 160 k-points, bands at 136 k-points): 20 s on 16 vCPUs (AMD EPYC).", "Together these used 32 vCPU-minutes."]}}